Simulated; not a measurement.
{"formula": "Ba4Ru3O10", "space_group": "Cmce", "property": "a calculation that gave no result", "of": {"calculation": "the electrons' response", "settings": {"functional": "hse06"}}, "method": {"name": "the electrons' response in HSE06, for the crystal as relaxed in r²SCAN", "program": "dft"}, "notes": ["The remaining notes are on the crystal's structure and ground state.", "r²SCAN can choose the wrong magnetic order, or give one to a crystal that really has none."], "caution": "The crystal's structure or ground state is in some doubt; see the notes after the results.", "structure": {"cell": {"a": 5.779, "b": 13.271, "c": 13.104}, "sites": [["Ba", "8f", 0, 0.0352, 0.3619], ["Ba", "8f", 0, 0.2385, 0.111], ["Ru", "4a", 0, 0, 0], ["Ru", "8f", 0, 0.1241, 0.8509], ["O", "8e", 0.25, 0.3776, 0.25], ["O", "8f", 0, 0.0338, 0.1533], ["O", "8f", 0, 0.2319, 0.3537], ["O", "16g", 0.2295, 0.1114, 0.9638]], "relaxed_in": "r²SCAN", "starting_structure": "a calculated one from the Materials Project"}, "ground_state": {"method": "r²SCAN", "program": "dft", "energy_above_hull_meV_per_atom": 0, "magnetic_order": "antiferromagnetic"}, "notes_on_the_results": {"notes": ["It was stopped before it finished.", "The remaining notes are on the crystal's structure and ground state.", "Without a U, the gap in r²SCAN of a compound with moments on an open d shell can be several times too narrow.", "The ground state leaves out spin–orbit coupling, which is strong on Ru, and can change or remove the moments, and with them the order and any gap."]}, "run_times": {"this_calculation": ["HSE06 single point (34 atoms, 16 k-points, spin-polarised): 11 min on 16 vCPUs (AMD EPYC).", "HSE06 DFPT permittivity and Born charges with their ground state, unfinished (34 atoms, 16 k-points, spin-polarised): 7.0 h on 16 vCPUs (AMD EPYC).", "Together these used 114 vCPU-hours."]}}